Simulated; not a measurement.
{"formula": "BaPt4Si4", "space_group": "I4/m", "property": "orbital make-up of the electronic states", "method": {"name": "r²SCAN, with Löwdin's projections of the states", "program": "our DFT code", "known_error": "In our tests on 61 crystals, our DFT code and VASP agreed within 0.05 eV on a centre and 1 point on a share nine times in ten, but another choice of orbitals often changes a share by 10 to 60% of itself, and typically moves a centre by 0.1 eV, or by 0.3 for an early metal's d and 0.7 for a metal's p."}, "notes": ["Our DFT code projects the states on free atoms' orbitals, made orthogonal by Löwdin's method, and our own script averages over energy, so counts and shares are approximate.", "A shell's centre is the mean energy of the middle 80% of its filled states, over all its element's atoms, and its marks are the means around their 10% and 90% points. Its count includes its share of the bonds, so a formally empty shell has one too.", "Energies are from the Fermi level, and states are counted down to −12 eV, or −17 for Ba 5p and Si 3p. A shell may have gaps between its marks, so its centre is a mean and needn't be a level. Weight in a distant band can pull a mark far out, and the centre too.", "Densities of states are of both spins, and are converged to about 5%, except beside narrow peaks and in dips. Those at the Fermi level are averaged over about 0.1 eV, so beside a steep edge they take in its tail.", "The rest of the states lies in shells that aren't named, such as most elements' outer s, or in no orbital, as between the atoms. Most metals' empty p shells aren't projected on, so their neighbours' counts and shares take in part of that weight.", "The empty d shell of Ba is projected on for the shares, and not for the counts.", "The d shell of Ba is wide enough to take in part of the neighbours' states, so its weight at the Fermi level can be too high.", "These states are calculated without spin–orbit coupling, which would split Ba 5p and Pt 5d."], "structure": {"cell": {"a": 8.508, "c": 4.6}, "sites": [["Ba", "2a", 0, 0, 0], ["Pt", "8h", 0.1871, 0.3375, 0], ["Si", "8h", 0.1203, 0.6114, 0]], "relaxed_in": "r²SCAN", "starting_structure": "a calculated one, made by putting other elements into a structure from the Materials Project or the Crystallography Open Database and relaxing it with the learned potential PET-OMat"}, "values": {"filled_shells": {"Ba 5p": {"electrons_per_atom": 6.0, "centre_eV": -14.13, "lower_mark_eV": -14.3, "upper_mark_eV": -13.0}, "Pt 5d": {"electrons_per_atom": 9.0, "centre_eV": -4.65, "lower_mark_eV": -7.0, "upper_mark_eV": -2.8}, "Si 3p": {"electrons_per_atom": 2.9, "centre_eV": -4.94, "lower_mark_eV": -9.3, "upper_mark_eV": -1.4}}, "states_at_the_fermi_level_per_eV_per_atom": 0.22, "mean_states_per_eV_per_atom_in_ranges_from_the_fermi_level": {"−1.5 to 0 eV": 0.19, "−0.3 to 0 eV": 0.18, "0 to 0.3 eV": 0.31, "0 to 1.5 eV": 0.34}, "shares_at_the_fermi_level_percent": {"Ba 5d": 31, "Si 3p": 30, "Pt 5d": 19, "the rest": 19}, "states_at_the_fermi_level_per_eV_per_atom_of_its_element": {"Ba 5d": 0.63, "Pt 5d": 0.095, "Si 3p": 0.15}}, "ground_state": {"method": "r²SCAN", "program": "our DFT code", "energy_above_hull_meV_per_atom": 5, "magnetic_order": "none"}, "notes_on_the_results": {"notes": ["Within 1.5 eV of the Fermi level the density of states, per eV and atom and averaged over about 0.1 eV, is highest (0.46) at +0.45 eV. Within 1.5 eV of the Fermi level it is lowest (0.16) at −0.55 eV.", "The remaining notes are on the crystal's structure and ground state.", "The crystal's relaxation began in space group I4 with 9 atoms in the primitive cell, and ended within 0.03 Å of the higher symmetry of space group I4/m."]}, "run_times": {"this_property": ["Our DFT code, r²SCAN single point with density of states, 2 runs (9 atoms, 9×9×9 k-mesh, 16×16×16 k-mesh for the density of states): 30 to 33 s each on 16 vCPUs (AMD EPYC).", "Of these, the runs added for the analysis of the shells (methods run: r²SCAN) used 8.0 vCPU-minutes.", "Of these, the runs added for the analysis of the Fermi level (methods run: r²SCAN) used 8.8 vCPU-minutes.", "A calculation may also rest on runs that weren't added for it."]}}